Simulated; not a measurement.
{"formula": "Cs2NiP2", "space_group": "Cmcm", "property": "orbital make-up of the electronic states", "method": {"name": "r²SCAN+rVV10, with Löwdin's projections of the states", "program": "our DFT code", "known_error": "In our tests on 61 crystals, our DFT code and VASP agreed within 0.05 eV on a centre and 1 point on a share nine times in ten, but another choice of orbitals often changes a share by 10 to 60% of itself, and typically moves a centre by 0.1 eV, or by 0.3 for an early metal's d and 0.7 for a metal's p."}, "notes": ["Our DFT code projects the states on free atoms' orbitals, made orthogonal by Löwdin's method, and our own script averages over energy, so counts and shares are approximate.", "A shell's centre is the mean energy of the middle 80% of its filled states, over all its element's atoms, and its marks are the means around their 10% and 90% points. Its count includes its share of the bonds, so a formally empty shell has one too.", "Energies are from the valence-band top, and states are counted down to −12 eV, or −17 for Cs 5p and P 3p. A shell may have gaps between its marks, so its centre is a mean and needn't be a level. Weight in a distant band can pull a mark far out, and the centre too.", "The shares of the highest filled and the lowest empty state are means over any states that are degenerate with them. Those within 0.3 eV can differ, since a flatter band nearby can outweigh that state.", "The rest of the states lies in shells that aren't named, such as most elements' outer s, or in no orbital, as between the atoms. Most metals' empty p shells aren't projected on, so their neighbours' counts and shares take in part of that weight.", "The empty d shell of Cs isn't projected on, so the other atoms' shares take in part of that weight.", "These states are calculated without spin–orbit coupling, which would split Cs 5p."], "caution": "The crystal's structure or ground state is in some doubt; see the notes after the results.", "structure": {"cell": {"a": 6.905, "b": 14.37, "c": 5.87}, "sites": [["Cs", "4c", 0, 0.2131, 0.25], ["Cs", "4c", 0, 0.5914, 0.25], ["Ni", "4a", 0, 0, 0], ["P", "8g", 0.1573, 0.9105, 0.25]], "relaxed_in": "r²SCAN+rVV10", "starting_structure": "a calculated one, made by putting other elements into a structure from the Materials Project or the Crystallography Open Database and relaxing it with the learned potential PET-OMat"}, "values": {"filled_shells": {"Cs 5p": {"electrons_per_atom": 5.9, "centre_eV": -10.09, "lower_mark_eV": -10.8, "upper_mark_eV": -9.5}, "Ni 3d": {"electrons_per_atom": 8.9, "centre_eV": -1.43, "lower_mark_eV": -3.4, "upper_mark_eV": -0.4}, "P 3p": {"electrons_per_atom": 4.0, "centre_eV": -3.1, "lower_mark_eV": -6.9, "upper_mark_eV": -0.8}}, "shares_within_0.3_eV_of_the_valence_band_top_percent": {"Ni 3d": 82, "P 3p": 12, "the rest": 7}, "shares_within_0.3_eV_of_the_conduction_band_bottom_percent": {"P 3p": 52, "Ni 3d": 13, "the rest": 35}, "shares_of_the_highest_filled_state_percent": {"Ni 3d": 87, "P 3p": 8, "the rest": 5}, "shares_of_the_lowest_empty_state_percent": {"P 3p": 49, "Ni 3d": 13, "the rest": 39}}, "ground_state": {"method": "r²SCAN+rVV10", "program": "our DFT code", "energy_above_hull_meV_per_atom": 0, "magnetic_order": "none"}, "notes_on_the_results": {"notes": ["The highest energy at which Cs 5p holds most of the states is −9.50 eV, and the next band begins 0.90 eV above that.", "The remaining notes are on the crystal's structure and ground state.", "At its size, the gap in r²SCAN+rVV10 is typically 20 to 40% too narrow, by our tests, and can be under half the real one."]}, "run_times": {"this_property": ["Our DFT code, r²SCAN+rVV10 single point with density of states (10 atoms, 5×5×5 k-mesh, 810-point k-mesh for the density of states): 34 s on 16 vCPUs (AMD EPYC)."]}}